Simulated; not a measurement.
{"film": "amorphous Ga–Zn oxide (Ga:Zn = 2:1)", "defect": "one added H", "method": "Plane-wave PAW DFT in VASP 6.6.1, with the potentials In_d, Ga_d_GW, Zn, O and H, at 450 eV, in a periodic amorphous cell of about 72 metal atoms, made self-consistent at the one k-point (¼, ¼, ¼). Each run begins with a rough one in PBEsol, which in a charged cell gives a BRMIX warning, as it starts from neutral atoms. Every run is a single point at a structure that r²SCAN relaxed in our DFT code, in a cell that a learned potential had quenched. A defect's structure is a minimum from a search about one site. It needn't be the lowest there, nor its charge the stable one. The cell has one defect for about 100 O, and a uniform background cancels any charge. Its O are matched to the perfect film's by the least movement, which also names any vacant site, and a distance from the defect is from the nearest of that site and its H. r²SCAN and LAK are meta-GGAs, and HSE06 is a screened hybrid. A quadrupole coupling, as NMR sees it, is C_Q = eQV_zz/h, where V_zz is the largest principal value in size of the electric field gradient at the nucleus, with the atoms at rest and no spin. η is that tensor's asymmetry, from 0 to 1, and near 1 the sign of C_Q means little. Q is 2.85783 for ²H, −25.58 for ¹⁷O, 772 for ¹¹⁵In, 107 for ⁷¹Ga and 122 for ⁶⁷Zn, in mb (Pyykkö, Mol. Phys. 116, 1328, 2018), the last good to 8%. The cores are frozen, so their polarisation is left out. The atoms described are any H, any hydroxyl's O, the nearest metal to any H on metal and, where electrons are trapped, the nearby metal or pair of metals whose spheres gain most s electrons in r²SCAN. Beside an H, those must also match the metals that hold the electrons in our DFT code. If that leaves no O or no metal, the most changed one is added, which is that within 4 Å whose 1s level the defect moves most, up or down. In, Ga and Zn count as bonded to O within 2.65, 2.35 and 2.5 Å, and to H within 2.45, 2.2 and 2.25, and H to O within 1.3.", "film's_making": "The film is modelled by 8 cubic, periodic and stoichiometric cells of 168 atoms, with no surface and no hydrogen of their own. A learned potential cooled each from a melt, at 10 K/ps from 1,900 to 700 K, at no pressure. r²SCAN relaxed the cells to zero pressure, though a cube keeps a shear stress of about 1 GPa, and aged them: it put a vacancy (neutral, and +2) or a proton at each O, or a hydride beside each metal atom, relaxed, undid that and relaxed again, and kept any form that was over 0.04 eV lower with no O–O or metal–metal bond. A wider search can still find lower ones. A sputtered or ALD film isn't made so, and its structure may differ.", "known_errors": "Against PySCF's r²SCAN with all electrons in 11 small molecules, the gradients at In, Ga and Zn were on average 10 to 12% too small with the usual potentials, and 2 to 4% with semicore ones, which free the next s and p shells. With either they were about 4% too small at O, and 3% too large at H. In four cells of amorphous InGaZnO₄, semicore potentials raised In's by 10%, Ga's by 9% and Zn's by 4%. No value here is corrected for that. In five defects' cells with the usual potentials, a cutoff of 600 eV or four k-points moved an element's in r²SCAN by under 1% on average. No larger cell was tried, and no second code has repeated a film.", "lab_check": "Against seven measured couplings of Zn, Ga and O in crystalline oxides and hydroxides, r²SCAN's median miss was 20%, which misses our bar of 15%, LAK's 20% and HSE06's 18%. r²SCAN's were 20 to 26% too small at three Ga, 43% at the one Zn, and up to 17% too large at three O. With semicore potentials, which we tried afterwards, its median miss was 18%. We found none at In or H, or in a film.", "series": "Quadrupole couplings: added H atoms in amorphous Ga–Zn oxide (Ga:Zn = 2:1)", "cell": {"name": "cell 5, site 152", "atoms_with_no_defect": "Ga48 Zn24 O96", "side_Å": 12.79, "film's_density_g/cm³": 5.08}, "charge": "−1", "hydrogen_is": "a hydroxyl", "atoms_within_4_Å_of_the_defect_or_described_below,_by_their_numbers_in_this_cell,_xyz_in_Å": "H 168: 0.00 0.00 0.00; O 89: -0.73 -0.17 0.62; O 144: 0.88 0.15 -1.74; Zn 48: -1.33 -1.69 -0.54; O 107: 0.03 2.22 -0.81; Zn 49: 0.04 -0.11 2.45; Ga 0: -0.80 1.07 -2.16; O 152: 0.43 -2.51 -0.75; Ga 28: -0.85 2.40 0.80; O 131: -2.06 -0.25 -1.69; Ga 41: 1.90 1.74 -0.89; O 128: 1.69 -1.17 1.86; Ga 12: 1.27 -1.59 -2.09; O 121: -0.02 1.84 2.33; Ga 10: 1.19 -2.67 0.90; Zn 50: -3.24 0.52 -0.30; O 151: 3.31 0.66 -0.38; O 166: -2.65 2.13 0.75; Ga 26: -1.47 -1.40 3.63", "about_this_form": ["This form is a minimum in r²SCAN, but not in HSE06. Relaxing it in HSE06 in our DFT code led to another structure, with a move of 0.5 Å. All values here, HSE06's included, are at r²SCAN's structure.", "Its H is bonded as at charge +1, and metals nearby trap the two further electrons. Except in Ga-rich films with no In, such forms nearly always lie over their site's form at +1 in HSE06, even with the Fermi level at the conduction edge.", "The film doesn't go back once this defect is undone, so its changes include a lasting rearrangement."], "nuclei": [{"nucleus": "²H of atom 168", "is": "a hydroxyl's H", "neighbours_(and_how_many_O_each_metal_has)": "nearest O at 0.977 and 1.96 Å; its O has Zn at 1.98 Å (3 O), Zn at 2.00 Å (4 O)", "C_Q_MHz": {"r²SCAN": 0.256, "LAK": 0.255, "HSE06": 0.258}, "η": {"r²SCAN": 0.06, "LAK": 0.06, "HSE06": 0.06}}, {"nucleus": "¹⁷O of atom 89", "is": "a hydroxyl's O", "neighbours_(and_how_many_O_each_metal_has)": "Zn at 1.98 Å (3 O), Zn at 2.00 Å (4 O); H at 0.977 Å", "from_the_defect_Å": 0.98, "in_the_perfect_film": "Ga at 1.82 Å (4 O), Zn at 1.95 Å (4 O), Zn at 2.10 Å (4 O)", "moved_from_there_Å": 1.18, "in_the_perfect_film_in_r²SCAN": {"C_Q_MHz": -4.92, "η": 0.96}, "C_Q_MHz": {"r²SCAN": -5.96, "LAK": -6.37, "HSE06": -5.97}, "η": {"r²SCAN": 0.57, "LAK": 0.51, "HSE06": 0.58}}, {"nucleus": "⁷¹Ga of atom 26", "is": "a metal with a share of the trapped electrons", "neighbours": "O at 1.87, 1.89 and 1.92 Å; nearest metal Zn at 2.31 Å", "from_the_defect_Å": 4.15, "in_the_perfect_film": "O at 1.82, 1.86, 1.87 and 1.88 Å; nearest metal Zn at 2.82 Å", "moved_from_there_Å": 0.43, "s_electrons_gained_in_r²SCAN": 0.14, "in_the_perfect_film_in_r²SCAN": {"C_Q_MHz": -23.3, "η": 0.03}, "C_Q_MHz": {"r²SCAN": -33.2, "LAK": -34.1, "HSE06": -34.7}, "η": {"r²SCAN": 0.19, "LAK": 0.19, "HSE06": 0.19}}, {"nucleus": "⁶⁷Zn of atom 49", "is": "a metal with a share of the trapped electrons", "neighbours": "O at 1.95, 1.98 and 2.06 Å; nearest metal Ga at 2.31 Å", "from_the_defect_Å": 2.45, "in_the_perfect_film": "O at 1.94, 1.95, 2.02 and 2.10 Å; nearest metal Ga at 2.98 Å", "moved_from_there_Å": 1.11, "s_electrons_gained_in_r²SCAN": 0.11, "in_the_perfect_film_in_r²SCAN": {"C_Q_MHz": 34.1, "η": 0.46}, "C_Q_MHz": {"r²SCAN": -20.0, "LAK": -20.5, "HSE06": -21.6}, "η": {"r²SCAN": 0.98, "LAK": 0.97, "HSE06": 0.9}}], "other_atoms_within_4_Å": {"columns": "the atom (and its neighbours), its distance from the defect in Å, C_Q in MHz in the perfect film in r²SCAN, the same here in r²SCAN, LAK and HSE06, and η here in r²SCAN", "rows": ["O 144 (Ga3, was Ga4) 1.96 3.16 4.13 3.90 4.25 0.47", "Zn 48 (4 O) 2.21 10.9 25.5 25.9 25.6 0.35", "O 107 (Ga3) 2.37 5.31 5.13 4.91 5.24 0.16", "Ga 0 (5 O) 2.54 12.9 13.5 13.6 14.1 0.58", "O 152 (Ga2Zn) 2.65 5.01 4.46 4.12 4.58 0.70", "Ga 28 (4 O) 2.67 14.7 20.1 20.2 20.7 0.13", "O 131 (GaZn2) 2.68 4.10 4.62 4.38 4.69 0.51", "Ga 41 (5 O) 2.73 -20.9 -17.3 -17.5 -18.2 0.55", "O 128 (Ga2Zn) 2.77 -4.35 -4.07 -3.85 -4.28 0.73", "Ga 12 (4 O) 2.92 6.1 4.7 4.8 5.0 0.66", "O 121 (Ga2Zn) 2.97 5.77 5.41 4.97 5.65 0.54", "Ga 10 (4 O) 3.06 14.3 15.7 15.8 16.3 0.49", "Zn 50 (4 O) 3.29 21.8 20.3 20.7 20.7 0.56", "O 151 (GaZn2) 3.39 6.41 5.79 5.49 5.92 0.77", "O 166 (Ga2Zn) 3.48 5.39 5.20 4.83 5.41 0.60"]}, "run_times": ["r²SCAN ground state, with core levels and field gradients, in VASP, 2 runs (168 to 169 atoms): 482 to 681 s each on 16 vCPUs (AMD EPYC).", "LAK ground state, with core levels and field gradients, in VASP (169 atoms): 840 s on 16 vCPUs (AMD EPYC).", "HSE06 ground state, with core levels and field gradients, in VASP (169 atoms): 4,164 s on 16 vCPUs (AMD EPYC)."]}